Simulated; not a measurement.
{"formula": "MgZnS2", "space_group": "Pmn2_1", "property": "band gap", "method": {"name": "HSE06, without phonons or spin–orbit coupling, but for the values that name the coupling", "program": "dft", "known_error": "In our tests on 150 semiconductors to which it gave 1 to 4 eV, HSE06 missed the measured gap by 0.3 eV on average, and was up to about 1 eV too narrow in ionic ones."}, "values": {"band_gap_eV": 3.9, "gap_type": "direct", "valence_top_at": "Γ", "conduction_bottom_at": "Γ", "least_direct_gap_eV": 3.9, "band_gap_with_spin_orbit_eV": 3.89}, "structure": {"cell": {"a": 3.906, "b": 6.812, "c": 6.344}, "sites": [["Mg", "2a", 0, 0.0871, 0], ["Zn", "2a", 0, 0.4197, 0.4992], ["S", "2a", 0, 0.0943, 0.6158], ["S", "2a", 0, 0.427, 0.1282]], "relaxed_in": "r²SCAN", "starting_structure": "a calculated one from the Alexandria database"}, "ground_state": {"method": "r²SCAN", "program": "dft", "energy_above_hull_meV_per_atom": 26, "band_gap_eV": 3.32, "magnetic_order": "none"}, "notes_on_the_results": {"notes": ["The gap with spin–orbit coupling is HSE06's, less the 0.01 eV that the coupling takes from the gap in r²SCAN on this structure."]}, "run_times": {"this_property": ["HSE06 single point with band energies (8 atoms, 45 k-points, bands at 2 k-points): 11 s on 16 vCPUs (AMD EPYC).", "r²SCAN+SOC single point with band energies (8 atoms, 54 k-points, with a search for the band edges over many further k-points): 22 s on 16 vCPUs (AMD EPYC).", "Together these used 8.8 vCPU-minutes.", "Of these, the runs added for a study of the band edges with spin–orbit coupling (methods run: r²SCAN+SOC) used 5.9 vCPU-minutes.", "A calculation may also rest on runs that weren't added for it."]}}